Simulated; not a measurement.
{"formula": "PrRh3C", "space_group": "Pm-3m", "property": "Seebeck coefficient against doping and temperature", "of": {"carriers": "holes"}, "method": {"name": "Boltzmann equation at a constant relaxation time, on r²SCAN's bands with spin–orbit coupling", "program": "VASP 6.6.1 and BoltzTraP2 26.3.1", "known_error": "In our tests on six undoped semimetals at 300 K, it had the wrong sign in four, and missed the measured coefficients by 9 to 177 μV/K. In later tests with our DFT code on ScAs and WSi₂, whose bands overlap by over 1 eV, it had the right signs, and missed their small coefficients by up to 7 μV/K. Our only test on a doped crystal whose bands overlap by over 0.1 eV in r²SCAN was Cu₃SbSe₄, which is really a semiconductor, and there it missed measured coefficients by up to 340 μV/K."}, "notes": ["The bands are VASP's, with its own PAW files, since our DFT code can't give spin–orbit coupling with the PAW files that we made to hold 4f in the core. So their gap without the coupling can differ from the ground state's.", "Each mass is that of one parabolic band with as many holes and the same conductivity or Seebeck coefficient. Those are of the holes alone, and count the undoped crystal's own among them.", "While one sign of carrier conducts, the coefficient depends on how the relaxation time changes with energy, and not on its length. The second set of values has scattering in proportion to the density of states, which in doped crystals missed measurements by more, nearly always falling short, and sometimes had the wrong sign. Among undoped semimetals it had the measured sign in CoSi, NbP, NbAs, TaAs and ScAs, but on r²SCAN's bands not in Fe₂VAl.", "Doping only moves the Fermi level in the static crystal's bands, which is crude at 10²¹ per cm³. Phonon drag and polarons are left out, and whether the crystal can be so doped or so heated isn't calculated.", "The remaining notes are on the crystal's structure and ground state.", "Pr is calculated as trivalent, with its 4f electrons held in the core, so their moment and levels are left out. Its PAW file is pslibrary's, regenerated with an added f projector that was set by agreement with VASP."], "caution": "Some of these results are doubtful; see the notes after them.", "structure": {"cell": {"a": 4.219}, "sites": [["Pr", "1a", 0, 0, 0], ["Rh", "3c", 0, 0.5, 0.5], ["C", "1b", 0.5, 0.5, 0.5]], "relaxed_in": "r²SCAN", "starting_structure": "a calculated one from the Materials Project"}, "values": {"net_doping_per_cm3": [1e+18, 1e+19, 1e+20, 1e+21], "seebeck_coefficient_microvolt_per_K": {"300 K": [-6, -6, -6, -4], "600 K": [-11, -11, -11, -5], "900 K": [-13, -13, -12, -1]}, "seebeck_coefficient_with_scattering_by_density_of_states_microvolt_per_K": {"300 K": [8, 8, 8, 13], "600 K": [22, 22, 22, 27], "900 K": [31, 31, 30, 23]}, "conductivity_over_relaxation_time_1e18_per_ohm_m_s": {"300 K": [150, 150, 150, 140], "600 K": [150, 150, 150, 140], "900 K": [150, 150, 150, 140]}, "undoped_seebeck_coefficient_microvolt_per_K": {"300 K": -6, "600 K": -11, "900 K": -13}, "undoped_seebeck_coefficient_with_scattering_by_density_of_states_microvolt_per_K": {"300 K": 8, "600 K": 22, "900 K": 31}, "undoped_conductivity_over_relaxation_time_1e18_per_ohm_m_s": {"300 K": 150, "600 K": 150, "900 K": 150}, "undoped_carriers_of_each_sign_per_cm3": {"300 K": 1.4e+21, "600 K": 1.4e+21, "900 K": 1.5e+21}, "fermi_level_below_the_valence_band_top_eV": {"300 K": [1.31, 1.32, 1.33, 1.43], "600 K": [1.32, 1.32, 1.33, 1.43], "900 K": [1.33, 1.33, 1.34, 1.43]}, "conductivity_mass_in_electron_masses": {"300 K": [0.39, 0.39, 0.39, 0.41], "600 K": [0.39, 0.39, 0.39, 0.41], "900 K": [0.4, 0.4, 0.4, 0.43]}, "seebeck_mass_in_electron_masses": {"300 K": [0.27, 0.27, 0.27, 0.33], "600 K": [0.29, 0.29, 0.3, 0.37], "900 K": [0.35, 0.35, 0.36, 0.48]}, "overlap_of_these_bands_eV": 1.57}, "ground_state": {"method": "r²SCAN", "program": "our DFT code", "energy_above_hull_meV_per_atom": 12, "magnetic_order_without_4f_moments": "none"}, "notes_on_the_results": {"notes": ["The undoped crystal's own electrons and holes change the coefficient by 10 μV/K or more up to 10²¹ per cm³ at 300 K, up to 10²¹ at 600 K and up to 10²¹ at 900 K, and the second set's often at heavier doping and lower temperature too. Those values, of which some even have their sign reversed, hang on the overlap, and on giving electrons and holes the same relaxation time. r²SCAN can close a real gap. In our DFT code and without spin–orbit coupling, HSE06 gives these bands no gap.", "The bands have an overlap of 1.57 eV, against an overlap of 1.64 eV without spin–orbit coupling. A narrow gap or an overlap can change much with the method, and these results with it. The 4f electrons of Pr are held in the core. That leaves out their moments, which would scatter the carriers, and their levels, which may lie in the gap and trap them.", "Within 0.3 eV of their top, the valence bands have maxima at R (one valley). Valleys with a barrier of under 15 meV between them count as one.", "BoltzTraP2 interpolated the bands from 655 k-points that symmetry leaves distinct, and misses further points in and around the overlap by about 2 meV.", "If the real crystal has a gap, even HSE06 may leave it too narrow or closed, since the structure was relaxed without one, which can move the bonds that set it.", "The undoped values hang on the overlap, and the coefficient above all on the assumption that electrons and holes have the same relaxation time. At 300, 600 and 900 K the two sets disagree even in its sign, so the bands alone don't settle it.", "No doping that was calculated gives the coefficient the carriers' own sign, so they have no power factor."]}, "run_times": {"this_property": ["VASP, r²SCAN single point, 2 runs (5 atoms): 25 s (54 k-points, light settings) and 69 s (686 k-points) on 4 vCPUs (AMD EPYC).", "VASP, r²SCAN single point with band energies (5 atoms, 686 k-points, bands at 78 k-points): 1.9 min on 4 vCPUs (AMD EPYC).", "VASP, r²SCAN+SOC single point with band energies, 4 runs (5 atoms, 686 k-points): from 4.9 min (bands at 28 k-points) to 19 min (bands at 252 k-points) on 16 vCPUs (AMD EPYC), summing to 53 min.", "BoltzTraP2, band interpolation and Boltzmann transport (5 atoms, 9 bands, 655 irreducible k-points): 38 s on 4 vCPUs (AMD EPYC).", "BoltzTraP2, band interpolation and search for valleys (5 atoms, 9 bands, 655 irreducible k-points): 32 s on 4 vCPUs (AMD EPYC).", "Together these used 14 vCPU-hours."]}}